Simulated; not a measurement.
{"property": "energy of a planar fault", "host": "Pd", "host_structure": "fcc", "fault": "intrinsic stacking fault on (1 1 1)", "series": ["The intrinsic stacking fault on (1 1 1) in fcc crystals", "Planar faults in fcc Pd"], "definition": "The energy is the excess over the perfect crystal, for each unit of the fault's area.", "method": "r²SCAN, with plane waves and PAW, in a periodic cell of 11 atoms with no vacuum, and one fault in its 25 Å. The stacking defines the structure, so none was searched for. The atoms and the cell relaxed along the normal, keeping the threefold symmetry. The plane waves faded out smoothly about a cutoff of 390 eV, with Gaussian smearing of 0.2 eV, and energies are taken to zero width. It was relaxed on 22×22×3 k-points, and its energy is on 40×40×5. r²SCAN gives the perfect crystal a moment of up to 0.39 μB an atom, though it isn't a magnet, so every run was without spin. PBEsol, RPBE and LDA repeated it as single points on r²SCAN's structures, at 360, 360 and 360 eV. The structures were scaled by 0.992 for PBEsol, 1.018 for RPBE and 0.982 for LDA, which brings the pure host to that functional's own volume. There is no spin–orbit coupling, and no vibration or temperature. Neighbours are listed out to 3.37 Å, or to 1.22 times the nearest one's distance if that is more.", "known_errors": "Against measured intrinsic faults in eight fcc metals, three of them from compilations, the median error was 7% (11 mJ/m²) in r²SCAN, 9% in PBEsol and 21% in RPBE. Other stackings weren't checked, nor any hcp metal but Co. Cells half as long again moved 14 faults' energies by 1.2 mJ/m² (0.5%) on average, and at most by 9 (2.5%). A metal's expansion is an estimate, corrected by the finer mesh's stress and a guessed stiffness, and can differ by 0.05 Å from its relaxed structure's.", "fault_energy_mJ_per_m2": {"r2SCAN": 161, "PBEsol": 167, "RPBE": 129, "LDA": 182}, "agreement": "The methods agree on the sign. They span 53, or 33% of their mean size.", "at_the_fault_r2SCAN": {"energy_for_each_cell_of_the_plane_meV": 66.5, "area_of_that_cell_ang2": 6.62, "on_the_coarser_mesh_mJ_per_m2": 160, "expansion_along_the_normal_ang": 0.04, "before_relaxing_mJ_per_m2": 167, "layers_by_cubic_or_hexagonal_stacking": "ccccchhcccc", "nearest_inequivalent_atoms": [{"element": "Pd", "height_ang": -3.41, "stacking": "cubic", "neighbours_ang": "9 Pd at 2.764, 3 Pd at 2.774", "bader_charge_e": 0.0}, {"element": "Pd", "height_ang": -1.14, "stacking": "hexagonal", "neighbours_ang": "6 Pd at 2.765, 3 Pd at 2.774, 3 Pd at 2.785", "bader_charge_e": 0.0}]}, "perfect_crystal_r2SCAN": {"space_group": "Fm-3m (225)", "unstrained_cell_to_which_the_indices_refer": {"a_ang": 3.91, "b_ang": 3.91, "c_ang": 3.91, "alpha": 90.0, "beta": 90.0, "gamma": 90.0}, "bulk_modulus_at_fixed_shape_and_sites_GPa": 184, "atoms": [{"element": "Pd", "neighbours_ang": "12 Pd at 2.765", "bader_charge_e": 0.0}]}, "structure_r2SCAN": {"space_group": "P-3m1 (164)", "cell_ang": [[2.765, 0.0, 0.0], [1.382, 2.394, 0.0], [0.0, 0.0, 24.871]], "atoms_ang": ["Pd 0.000 0.000 -0.019", "Pd 2.765 1.596 2.239", "Pd 1.382 0.798 4.496", "Pd 0.000 0.000 6.753", "Pd 2.765 1.596 9.007", "Pd 1.382 0.798 11.276", "Pd 2.765 1.596 13.558", "Pd 1.382 0.798 15.827", "Pd 0.000 0.000 18.082", "Pd 2.765 1.596 20.338", "Pd 1.382 0.798 22.595"]}, "run_times": ["r²SCAN relaxation of the perfect crystal, in the DFT code (1 atoms): 13 s on 8 vCPUs (AMD EPYC).", "r²SCAN relaxation of a fault, with single points of it and of the perfect crystal, in the DFT code (11 atoms): 86 s on 16 vCPUs (AMD EPYC).", "PBEsol search for the perfect crystal's volume, in the DFT code (1 atoms): 3 s on 8 vCPUs (AMD EPYC).", "PBEsol single points on r²SCAN's structures, in the DFT code (11 atoms): 22 s on 16 vCPUs (AMD EPYC).", "RPBE search for the perfect crystal's volume, in the DFT code (1 atoms): 6 s on 8 vCPUs (AMD EPYC).", "RPBE single points on r²SCAN's structures, in the DFT code (11 atoms): 22 s on 16 vCPUs (AMD EPYC).", "LDA search for the perfect crystal's volume, in the DFT code (1 atoms): 5 s on 8 vCPUs (AMD EPYC).", "LDA single points on r²SCAN's structures, in the DFT code (11 atoms): 21 s on 16 vCPUs (AMD EPYC)."]}